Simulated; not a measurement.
{"formula": "Bi3CuO6", "space_group": "P2/m", "property": "effective masses", "method": {"name": "r²SCAN without spin–orbit coupling or phonons, as the bare bands' conductivity masses, averaged over each edge's carriers at 300 K", "program": "The DFT code and BoltzTraP2 26.3.1"}, "notes": ["A carrier's mass is the harmonic mean over directions.", "The distance to the next band is the least at one k-point, among the states within 0.1 eV of the edge.", "Spin–orbit coupling on its heavy atoms can change the masses markedly.", "Coordinates of k are in the reciprocal axes of the conventional cell.", "The remaining notes are on the crystal's structure and ground state.", "r²SCAN binds monovalent Cu in oxides too weakly against divalent Cu and the metal, by about 0.1 eV for each Cu atom in our test against measurement. So it makes Cu₂O unstable against CuO and Cu, though the real one is stable.", "The ground state's two gaps alone don't show whether spin–orbit coupling has inverted the bands.", "r²SCAN puts Cu's and Ag's filled d levels too high, so such a compound's gap is typically 0.8 to 1.5 eV too narrow, and can close."], "caution": "Some of these results are doubtful; see the notes after them.", "values": {"electron_mass_mₑ": 2.5, "electron_masses_by_direction_mₑ": {"along a": 1.8, "along b": 1.8, "normal to the ab plane": 17}, "electron_density_of_states_mass_mₑ": 4.2, "effective_density_of_conduction_states_at_300_K_per_cm3": 2.2e+20, "conduction_bottom_at": "zone-boundary point k = (0.5, 0.5, 0)", "distance_to_the_next_conduction_band_eV": 2.82, "hole_mass_mₑ": 2.9, "hole_masses_by_direction_mₑ": {"at 21° from a": 1.9, "at 21° from the normal to the ab plane": 3.1, "along b": 5.2}, "hole_density_of_states_mass_mₑ": 5.2, "effective_density_of_valence_states_at_300_K_per_cm3": 3e+20, "valence_top_at": "near k = (0.5, 0.17, 0)", "distance_to_the_next_valence_band_eV": 0.01}, "structure": {"cell": {"a": 3.979, "b": 5.561, "c": 6.758, "beta": 102.42}, "sites": [["Bi", "1a", 0, 0, 0], ["Bi", "2n", 0.3716, 0.5, 0.7267], ["Cu", "1c", 0, 0, 0.5], ["O", "2j", 0.5, 0.2643, 0], ["O", "4o", 0.0799, 0.233, 0.3221]], "relaxed_in": "r²SCAN", "starting_structure": "a calculated one, made by putting other elements into a structure from the Materials Project or the Crystallography Open Database and relaxing it with the learned potential PET-OMat"}, "ground_state": {"method": "r²SCAN", "program": "dft", "energy_above_hull_meV_per_atom": 56, "magnetic_order": "none"}, "notes_on_the_results": {"notes": ["The gap of these bands, 0.73 eV, is well under HSE06's with spin–orbit coupling, 1.44, so their edges may be other states than the real ones, or have other shapes.", "The remaining notes are on the crystal's structure and ground state.", "The crystal's relaxation began in space group P-1 with 10 atoms in the primitive cell, and ended within 0.03 Å of the higher symmetry of space group P2/m."], "on_the_method": {"known_error": "These bands' gap is far from HSE06's, which our tests don't cover, and a light band's mass can then be off by a factor of two or more."}}, "run_times": {"this_property": ["r²SCAN single point with band energies, 5 runs (10 atoms, 144 k-points): from 4 s (bands at 113 k-points) to 9 s (bands at 298 k-points) on 16 vCPUs (AMD EPYC), summing to 34 s.", "r²SCAN single point with band energies (10 atoms, 144 k-points, bands at 2 k-points): 7 s on 4 vCPUs (AMD EPYC).", "BoltzTraP2, band interpolation and Boltzmann transport (10 atoms, 4 bands, 631 irreducible k-points): 5 s on 4 vCPUs (AMD EPYC).", "Together these used 9.9 vCPU-minutes."]}}